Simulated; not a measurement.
{"formula": "PdSe6Br2", "space_group": "P-1", "property": "electronic permittivity and Born charges", "method": {"name": "HSE06 perturbation theory, with the ions held, on the structure from r²SCAN+rVV10", "program": "dft", "known_error": "In our tests of HSE06 on 19 crystals without moments, the electronic permittivity was typically 2% from the measured one, and at worst 35% too low."}, "notes": ["The indices and the reflectance, at normal incidence, hold well below the gap and above the vibrations, and the polarisability is by Clausius and Mossotti's relation. A single permittivity is a mean over directions, and the single index and the reflectance follow from the mean electronic permittivity. The principal indices are listed lowest first, and the birefringence is their spread.", "Tensors have x along a and y in the plane of a and b, and a Born tensor is that of the atom at its site's listed position, with a row for each direction of the field. An element's sites are numbered in the structure's order.", "The structure's stability wasn't tested in HSE06."], "caution": "Some of these results are doubtful; see the notes after them.", "values": {"electronic_permittivity": 6.86, "refractive_index": 2.62, "principal_refractive_indices": [2.217, 2.634, 2.955], "birefringence": 0.739, "reflectance_below_the_gap": 0.2, "electronic_polarisability_Å3_per_formula_unit": 37.9, "electronic_permittivity_tensor": [[5.0, -0.21, -0.39], [-0.21, 7.31, -0.79], [-0.39, -0.79, 8.27]], "born_charges_e": [{"site": "Pd", "mean": 0.63, "tensor": [[0.64, -0.19, 0.03], [-0.51, 0.64, -0.15], [0.17, -0.18, 0.6]]}, {"site": "Se1", "mean": 0.29, "tensor": [[0.21, 0.45, 0.27], [0.49, 0.72, 0.23], [0.01, -0.11, -0.07]]}, {"site": "Se2", "mean": 0.54, "tensor": [[0.77, -0.31, -0.22], [-0.37, 0.48, 0.44], [-0.24, 0.64, 0.37]]}, {"site": "Se3", "mean": 0.24, "tensor": [[-0.08, -0.17, -0.17], [0, 0.04, -0.3], [-0.03, -0.06, 0.76]]}, {"site": "Br", "mean": -1.38, "tensor": [[-1.22, 0.11, 0.11], [0.13, -1.56, -0.29], [0.17, -0.37, -1.36]]}]}, "structure": {"cell": {"a": 4.367, "b": 7.592, "c": 8.025, "alpha": 66.25, "beta": 87.29, "gamma": 80.66}, "sites": [["Pd", "1a", 0, 0, 0], ["Se", "2i", 0.065, 0.5177, 0.7607], ["Se", "2i", 0.156, 0.73, 0.2859], ["Se", "2i", 0.1749, 0.2142, 0.4879], ["Br", "2i", 0.4026, 0.831, 0.8674]], "relaxed_in": "r²SCAN+rVV10", "starting_structure": "a calculated one from the Materials Project"}, "ground_state": {"method": "r²SCAN+rVV10", "program": "dft", "energy_above_hull_meV_per_atom": 4, "magnetic_order": "none"}, "notes_on_the_results": {"notes": ["Where the gap without exact exchange is narrow or closed, as it is here, HSE06's electronic permittivity can be far off.", "The remaining notes are on the crystal's structure and ground state.", "In our tests on compounds of Rh, Ir, Pd, Pt or Au with oxygen or a halogen, so narrow a gap in r²SCAN+rVV10 was typically 45 to 65% narrower than HSE06's, which may itself be too wide."]}, "run_times": {"this_property": ["HSE06 single point (9 atoms, 45 k-points): 31 s on 16 vCPUs (Intel Xeon).", "HSE06 DFPT permittivity and Born charges with their ground state (9 atoms, 45 k-points, further k-points of its own for the field's response): 94 s on 32 vCPUs (Intel Xeon).", "Together these used 58 vCPU-minutes."]}}